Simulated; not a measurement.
{"formula": "Sm3AgSiS7", "space_group": "P6_3", "property": "electric field gradients and quadrupole couplings", "method": {"name": "r²SCAN", "program": "our DFT code", "known_error": "In our tests on 74 crystals, 83 quadrupole couplings of various elements lay typically 10% from the measured ones, and within 25% four times in five, though small ones can be far off."}, "notes": ["The gradients are for atoms at rest. Vzz is the tensor's principal value of largest size. A coupling is the size of eQVzz/h, for the isotope's tabulated quadrupole moment Q (Stone, IAEA, INDC(NDS)-0833, 2021). A site's number counts its element's sites in the structure's order.", "Any hyperfine field from the 4f moments of Sm is left out.", "The remaining notes are on the crystal's structure and ground state.", "Sm is calculated as trivalent, with its 4f electrons held in the core, so their moment and levels are left out. Its PAW file is pslibrary's, regenerated with an added f projector that was set by agreement with VASP.", "Sm's empty 4f level may really lie below the conduction band, and narrow the gap.", "r²SCAN puts Cu's and Ag's filled d levels too high, so such a compound's gap is typically 0.6 to 1.1 eV too narrow, and can close."], "caution": "Some of these results are doubtful; see the notes after them.", "structure": {"cell": {"a": 10.209, "c": 5.711}, "sites": [["Ag", "2a", 0, 0, 0], ["Sm", "6c", 0.1243, 0.36, 0.4537], ["Si", "2b", "1/3", "2/3", 0.8632], ["S", "2b", "1/3", "2/3", 0.231], ["S", "6c", 0.093, 0.2697, 0.9703], ["S", "6c", 0.1139, 0.5898, 0.7167]], "relaxed_in": "r²SCAN", "starting_structure": "a calculated one from the Materials Project"}, "values": {"sites": {"Ag": {"Vzz_1e21_V_per_m2": 17.1, "asymmetry": 0.0}, "Sm": {"Vzz_1e21_V_per_m2": null}, "Si": {"Vzz_1e21_V_per_m2": -1.06, "asymmetry": 0.0}, "S1": {"Vzz_1e21_V_per_m2": 9.25, "asymmetry": 0.0, "Vzz_axis": "along c (towards a neighbouring Si)", "isotope": "33S", "quadrupole_coupling_size_MHz": 15.5, "highest_NQR_line_MHz": 7.76}, "S2": {"Vzz_1e21_V_per_m2": 3.09, "asymmetry": 0.84, "Vzz_axis": "towards a neighbouring Ag", "isotope": "33S", "quadrupole_coupling_size_MHz": 5.19, "highest_NQR_line_MHz": 2.88}, "S3": {"Vzz_1e21_V_per_m2": 9.86, "asymmetry": 0.1, "Vzz_axis": "towards a neighbouring Si", "isotope": "33S", "quadrupole_coupling_size_MHz": 16.6, "highest_NQR_line_MHz": 8.29}}}, "ground_state": {"method": "r²SCAN", "program": "our DFT code", "energy_above_hull_meV_per_atom": 0, "magnetic_order_without_4f_moments": "none"}, "notes_on_the_results": {"notes": ["In 10²¹ V/m², Vzz comes out as −8.68 (asymmetry 0.72) at Sm. That isn't given as a value, since the 4f electrons are frozen as a round shell, which leaves out their own gradient.", "By Löwdin's projections, S1's p orbital along the axis of Vzz holds 1.37 electrons, and the two across it 1.69 each on average; S2's p orbital along the axis of Vzz holds 1.59 electrons, and the two across it 1.62 each on average; S3's p orbital along the axis of Vzz holds 1.38 electrons, and the two across it 1.66 each on average. These counts move charge from anions to cations, so they compare only between sites with like neighbours, and to about 0.03 electron. In our tests such counts followed large changes of a gradient, but not always those of about 10%.", "Where the asymmetry is near 1, Vzz's sign and axis say little."]}, "run_times": {"this_property": ["Our DFT code, r²SCAN single point with electric field gradients (24 atoms, 112 k-points): 12 s on 16 vCPUs (AMD EPYC).", "Our DFT code, r²SCAN single point (24 atoms, 112 k-points): 23 s on 16 vCPUs (AMD EPYC).", "Together these used 9.3 vCPU-minutes."]}}